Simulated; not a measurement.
{"formula": "K2Se2O7", "space_group": "C2/c", "property": "dielectric response", "method": {"name": "r²SCAN perturbation theory, at 0 K", "program": "dft", "known_error": "In our tests against measurements, in r²SCAN, electronic permittivities of main-group and closed-shell compounds were typically 4% too high (65 crystals), and static ones under 20 were 4% off (85, mostly measured at room temperature)."}, "notes": ["The indices and the reflectance, at normal incidence, hold well below the gap and above the vibrations, and the polarisability is by Clausius and Mossotti's relation. A single permittivity is a mean over directions, and the single index and the reflectance follow from the mean electronic permittivity. The principal indices are listed lowest first, and the birefringence is their spread.", "Tensors have x along a and y in the plane of a and b, and a Born tensor is that of the atom at its site's listed position, with a row for each direction of the field. An element's sites are numbered in the structure's order.", "The listed frequencies are harmonic, at Γ and transverse, with each degenerate set given once. Stability away from Γ wasn't calculated.", "The remaining notes are on the crystal's structure and ground state.", "The gap in r²SCAN is typically 20 to 30% too narrow, by our tests."], "caution": "The crystal's structure or ground state is in some doubt; see the notes after the results.", "values": {"static_permittivity": 5.94, "electronic_permittivity": 2.5, "ionic_permittivity": 3.44, "refractive_index": 1.58, "principal_refractive_indices": [1.557, 1.558, 1.625], "birefringence": 0.068, "reflectance_below_the_gap": 0.051, "electronic_polarisability_Å3_per_formula_unit": 14.4, "static_permittivity_tensor": [[6.93, 0, 0.32], [0, 5.47, 0], [0.32, 0, 5.43]], "electronic_permittivity_tensor": [[2.58, 0, 0.1], [0, 2.42, 0], [0.1, 0, 2.49]], "born_charges_e": [{"site": "K", "mean": 1.28, "tensor": [[1.24, -0.08, -0.09], [-0.14, 1.33, 0.01], [-0.03, -0.07, 1.27]]}, {"site": "Se", "mean": 3.12, "tensor": [[3.44, -0.59, 0.45], [0.14, 2.73, 0.13], [0.33, -0.44, 3.2]]}, {"site": "O1", "mean": -1.59, "tensor": [[-2.34, 0, -1.14], [0, -0.89, 0], [-1.05, 0, -1.55]]}, {"site": "O2", "mean": -1.2, "tensor": [[-1.04, -0.06, 0.13], [-0.18, -1.11, 0.26], [0.28, 0.44, -1.44]]}, {"site": "O3", "mean": -1.2, "tensor": [[-1.21, 0.33, 0.32], [0.14, -1.13, -0.27], [0.18, -0.13, -1.26]]}, {"site": "O4", "mean": -1.21, "tensor": [[-1.27, -0.35, -0.24], [-0.35, -1.36, -0.23], [-0.24, -0.24, -1.0]]}], "infrared_active_frequencies_cm-1": [60, 65, 83, 88, 116, 119, 126, 130, 136, 139, 158, 163, 222, 238, 240, 328, 336, 362, 368, 378, 389, 410, 538, 618, 880, 899, 929, 935, 959, 964], "permittivity_that_each_adds": [0.17, 0.09, 0.2, 0.45, 0.42, 0.06, 0.18, 0.1, 0.18, 0.39, 0.17, 0.03, 0.0, 0.01, 0.01, 0.19, 0.3, 0.02, 0.06, 0.04, 0.03, 0.0, 0.03, 0.17, 0.01, 0.01, 0.08, 0.0, 0.05, 0.01], "other_optical_frequencies_cm-1": [27, 51, 67, 73, 75, 80, 95, 104, 107, 113, 123, 146, 150, 154, 164, 221, 228, 231, 316, 351, 368, 376, 380, 398, 421, 544, 622, 881, 901, 927, 939, 957, 960], "highest_polar_longitudinal_frequency_cm-1": 992}, "structure": {"cell": {"a": 12.833, "b": 7.536, "c": 7.499, "beta": 93.84}, "sites": [["K", "8f", 0.1454, 0.1469, 0.3668], ["Se", "8f", 0.1064, 0.321, 0.8717], ["O", "4e", 0, 0.5655, 0.25], ["O", "8f", 0.0557, 0.1988, 0.0216], ["O", "8f", 0.1632, 0.2001, 0.7279], ["O", "8f", 0.174, 0.4889, 0.9462]], "relaxed_in": "r²SCAN", "starting_structure": "a calculated one from the Materials Project"}, "ground_state": {"method": "r²SCAN", "program": "dft", "energy_above_hull_meV_per_atom": 0, "magnetic_order": "none"}, "notes_on_the_results": {"notes": ["Of the 3.44 that the ions add to the mean permittivity, 0.45 comes from the vibration at 88 cm⁻¹ (kinetic energy 76% O and 21% K), 0.42 from that at 116 cm⁻¹ (77% K, 12% Se and 11% O) and 0.39 from that at 139 cm⁻¹ (58% K, 28% O and 15% Se). The lowest vibration that adds 0.1 or more is at 60 cm⁻¹ (36% O, 34% Se and 30% K), and adds 0.17. The polar vibrations' mean frequency, weighted by what each adds and taken over inverse squares, is 117 cm⁻¹.", "The lowest optical vibration's kinetic energy is 45% O, 32% Se and 23% K, and the highest one's 77% O and 23% Se.", "The structure's symmetry forbids piezoelectricity.", "The remaining notes are on the crystal's structure and ground state.", "Learned potentials relaxed some other structures of this formula and put them higher, and DFT didn't calculate them, so one may still be lower."]}, "run_times": {"this_property": ["r²SCAN DFPT Γ-point phonons, permittivity and Born charges with their ground state (22 atoms, 3×3×3 k-mesh, further k-points of its own for the field's response): 54 s on 16 vCPUs (AMD EPYC)."]}}